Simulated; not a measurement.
{"formula": "Pt5Cu4Al", "space_group": "P4/mmm", "property": "plasma frequency and Fermi velocity", "method": {"name": "r²SCAN", "program": "The DFT code and BoltzTraP2 26.3.1", "known_error": "In our tests on 28 metals, its plasma frequencies missed the measured ones by 13% in the median and were mostly too high, most of all in the magnets Fe and FeSn, at 1.7 and 2.6 times the measured."}, "notes": ["BoltzTraP2 interpolated the bands from 156 irreducible k-points. The sums over the Fermi surface are at 300 K, without spin–orbit coupling. The plasma frequency is Drude's, unscreened. All electrons are taken to have one mean free path λ, which isn't calculated. Correlations that make electrons heavier are left out."], "values": {"plasma_frequency_eV": 4.43, "rms_fermi_velocity_1e5_m_per_s": 4.76, "resistivity_times_mean_free_path_1e-16_ohm_m2": 14.0, "lowest_plasma_frequency_eV": 4.11, "highest_plasma_frequency_eV": 4.58, "resistivity_times_mean_free_path_along_best_axis_1e-16_ohm_m2": 12.5, "resistivity_times_mean_free_path_along_worst_axis_1e-16_ohm_m2": 18.0}, "structure": {"cell": {"a": 3.04, "c": 14.63}, "sites": [["Pt", "1a", 0, 0, 0], ["Pt", "2g", 0, 0, 0.1994], ["Pt", "2g", 0, 0, 0.4008], ["Cu", "2h", 0.5, 0.5, 0.0992], ["Cu", "2h", 0.5, 0.5, 0.2957], ["Al", "1d", 0.5, 0.5, 0.5]], "relaxed_in": "r²SCAN", "starting_structure": "a calculated one from the Alexandria database"}, "ground_state": {"method": "r²SCAN", "program": "dft", "energy_above_hull_meV_per_atom": 48, "magnetic_order": "none"}, "notes_on_the_results": {"notes": ["The plasma frequency is 4.58 eV in the ab plane and 4.11 along c, with a root mean square of 4.43. On their own k-mesh, these sums have 0.45 states per eV and atom at the Fermi level.", "The resistivity times λ is 12.5 × 10⁻¹⁶ Ω m² in the ab plane and 18.0 along c, with a harmonic mean of 14.0."]}, "run_times": {"this_property": ["r²SCAN single point with band energies (10 atoms, 324 k-points, bands at 70 k-points): 15 s on 4 vCPUs (AMD EPYC).", "r²SCAN single point with band energies, 2 runs (10 atoms, 324 k-points): 9 s (bands at 156 k-points) and 15 s (bands at 320 k-points) on 16 vCPUs (AMD EPYC).", "BoltzTraP2, band interpolation and Boltzmann transport, 2 runs (10 atoms, 11 bands): 8 s (70 irreducible k-points) and 9 s (156 irreducible k-points) on 4 vCPUs (AMD EPYC).", "Together these used 8.5 vCPU-minutes."]}}